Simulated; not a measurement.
{"material": "amorphous Si₀.₇Hf₀.₃O₂ on Si", "family": "amorphous insulators on silicon, germanium and other cubic channels", "design": {"channel": "Si", "host": "Si", "guest": "Hf", "share": 0.3, "nitrogen": 0}, "what": "band alignment of amorphous Si₀.₇Hf₀.₃O₂ and Si(001), as the mean of 10 stacks", "method": "A stack is periodic, with two abrupt interfaces on Si(001), and has no native oxide, interlayer, hydrogen or fixed charge. The insulator has just enough extra anions to take the electrons of the faces' cut bonds. The insulator was melted and quenched between the faces by the learned potential PET-MAD, with every mass set to 25 u, under restraints that keep the channel whole, its back bonds free of anions, the anions apart and the film unpolarised. Then r²SCAN relaxed it for up to about eight steps at one k-point, with the channel's inner planes held, and lined up the two sides by the potentials at their atoms. The insulator's edges are medians over 6 cells of the glass alone, which PET-MAD quenched and r²SCAN relaxed. They are from PBE0 with 1/ε∞ of exact exchange, in one snapshot of PET-MAD's zero-point and 300 K vibrations. The channel's edges are HSE06's at r²SCAN's lattice, with the valence edge raised as spin–orbit coupling raises r²SCAN's. The code is our DFT code, but for the channel's lattice and spin–orbit shift and the glass's ε∞, which are VASP's. The optical permittivity is from r²SCAN in VASP.", "check_against_measurements": {"summary": "This method failed its check, against internal photoemission from one group on 12 channels and photoemission from seven groups on silicon. Between channels, a change in the insulator's conduction edge over the channel's valence edge was 0.68 eV off (root mean square), where 0.5 was allowed and predicting no change gives 0.70. A change of insulator was 0.69 eV off for electrons, against 0.64, and 0.87 for holes, against 0.92. Without silica, both were about twice as far off as predicting no change. Against internal photoemission, the conduction edges of insulators other than silica lay 0.5 eV too low on silicon, on average, and 0.5 eV too high on germanium. Barriers for holes were 0.7 eV too high on average, and Al₂O₃'s and HfO₂'s on silicon 0.9 to 2.3 eV too high. Nine of the alloy channels weren't compared, SiGe among them. The channel's gap, which the barrier for electrons subtracts, is unchecked, as are the density, the permittivity and the bonds.", "properties": {}}, "caveats": ["The potential feels no long-range field, and it sets where the ions near the interface end up, and so the interface's dipole. Melting eight pairs again in r²SCAN moved their mean barriers by up to 0.7 eV, and the standard errors leave that out.", "A stack has a gap if r²SCAN gives it over 0.3 eV at its one k-point. The others are averaged in, and the mean is unsound if they are the majority.", "By our own rule, a cell is partly crystallised if its cations' strongest Bragg peak is over half a perfect crystal's. Glassy ones have 0.15 to 0.4 of it, and some lie between.", "The hybrid's gaps of these glasses can miss those of real films by about 2 eV either way. Silica's is 9.9 eV against a measured 8.9 (Afanas'ev and Stesmans, 2000)."], "against_photoemission": "This very pair wasn't compared. In the check's Si₀.₆Hf₀.₄O₂ on Si, the insulator's conduction edge over the channel's valence edge is 0.28 eV above one group's measured value, and the barrier for holes is 1.22 eV above one group's measured value. This design may miss by another amount.", "percent_of_stacks_with_a_gap": 90.0, "channel_gap_ev": 1.117, "values": {"electron_barrier_ev": 2.41, "hole_barrier_ev": 4.919, "insulator_gap_ev": 8.446, "density_g_cm3": 3.711, "optical_permittivity": 2.463}, "standard_errors_of_sampling": {"electron_barrier_ev": 0.263, "hole_barrier_ev": 0.261, "insulator_gap_ev": 0.144, "density_g_cm3": 0.089, "optical_permittivity": 0.04}, "standard_deviation_between_stacks_ev": 0.775, "with_the_glass_edges_from": {"r2scan": {"electron_barrier_ev": 1.414, "hole_barrier_ev": 2.86}, "hse06": {"electron_barrier_ev": 1.708, "hole_barrier_ev": 3.67}, "dielectric_dependent_pbe0_at_rest": {"electron_barrier_ev": 2.625, "hole_barrier_ev": 5.066}}, "partly_crystallised_but_counted_with_the_rest": {"stacks": "0 of 10", "cells_of_the_glass": "0 of 6"}, "definitions": "The barrier for holes is the channel's valence edge less the insulator's, and that for electrons is the insulator's conduction edge less the channel's. By our own rule, the glass's valence edge passes over one filled level for every 20 anions, which in oxides usually puts it 0.2 to 0.7 eV under the highest, and with nitrogen can put it further. Its conduction edge passes over up to as many empty levels that are spread over fewer than ten atoms.", "run_times": ["r²SCAN and HSE06 on the channel's crystal in our DFT code (8 atoms): 26 s on 16 vCPUs (Intel Xeon).", "melt, quench and vibrations of the glass with PET-MAD, 6 runs (111 atoms): 2,100 to 2,562 s each on 4 vCPUs (AMD EPYC).", "r²SCAN relaxation of the glass in our DFT code, 6 runs (111 atoms): 136 to 384 s each on 16 vCPUs (AMD EPYC, Intel Xeon).", "levels of the glass in our DFT code, once with HSE06 and twice with dielectric-dependent PBE0, 6 runs (111 atoms): 381 to 595 s each on 16 vCPUs (AMD EPYC, Intel Xeon).", "melt and quench of the insulator on the channel with PET-MAD, 10 runs (224 atoms): 524 to 1,527 s each on 16 vCPUs (AMD EPYC, Intel Xeon).", "r²SCAN relaxation of the stack in our DFT code, 10 runs (224 atoms): 107 to 235 s each on 16 vCPUs (AMD EPYC, Intel Xeon)."]}